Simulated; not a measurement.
{"formula": "Ta8NbW2", "space_group": "C2/m", "property": "Bader charges", "method": {"name": "r²SCAN, with Bader's analysis of the density", "program": "our DFT code", "known_error": "In our tests on over 100 crystals, our DFT code's and VASP's mean charges of an element differed by 0.01 e in the median, and by about 0.3 e at most, in perchlorates, where our DFT code's match a calculation with all the electrons."}, "notes": ["Sites are numbered by element in the order of the structure's list, and are given only where an element's atoms differ by 0.05 e or more.", "A Bader charge is not an oxidation state: in a salt it's usually smaller, and in an alloy it also counts how the atoms share the space.", "Our own script averages the atoms' charges, and gives any maximum of the density on a bond between two like atoms of a non-metal or metalloid to those atoms.", "Electrons between the atoms, as in an electride, count as an atom's unless the density has a maximum there.", "The values leave out spin–orbit coupling."], "values": {"mean_charges_e": {"Ta": 0.2, "Nb": 0.17, "W": -0.9}, "charges_of_unlike_sites_e": {"Ta1": 0.29, "Ta2": 0.15, "Ta3": 0.3, "Ta4": 0.08}, "mean_basin_volumes_Å3": {"Ta": 17.1, "Nb": 16.6, "W": 19.9}}, "structure": {"cell": {"a": 13.486, "b": 4.648, "c": 7.098, "beta": 119.55}, "sites": [["Ta", "4i", 0.095, 0, 0.4569], ["Ta", "4i", 0.1821, 0, 0.9204], ["Ta", "4i", 0.3604, 0, 0.8087], ["Ta", "4i", 0.4506, 0, 0.2734], ["Nb", "2a", 0, 0, 0], ["W", "4i", 0.2743, 0, 0.3638]], "relaxed_in": "r²SCAN", "starting_structure": "a calculated one from the Alexandria database"}, "ground_state": {"method": "r²SCAN", "program": "our DFT code", "energy_above_hull_meV_per_atom": 6, "magnetic_order": "none"}, "run_times": {"this_property": ["Our DFT code, r²SCAN single point with Bader charges (11 atoms, 525 k-points): 27 s on 16 vCPUs (AMD EPYC)."]}}